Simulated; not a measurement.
{"material": "amorphous B₀.₅Ga₀.₅O₁.₂₉N₀.₁₄ on InGaP₂", "family": "amorphous insulators on silicon, germanium and other cubic channels", "design": {"channel": "InGaP2", "host": "Ga", "guest": "B", "share": 0.5, "nitrogen": 0.1}, "what": "one cell of amorphous B₀.₅Ga₀.₅O₁.₂₉N₀.₁₄", "formula": "Ga27B27N8O69", "method": "Quenched from the melt with the learned potential PET-MAD, which also gave the vibrations, and relaxed with its cell in r²SCAN (our DFT code). The gap with vibrations is from one snapshot, so its difference from the gap at rest is noisy. A gap is at Γ. It passes over one filled level for every 20 anions, and up to as many empty ones that are spread over fewer than ten atoms. The optical permittivity is from r²SCAN in VASP.", "check_against_measurements": {"summary": "This method failed its check, against internal photoemission from one group on 12 channels and photoemission from seven groups on silicon. Between channels, a change in the insulator's conduction edge over the channel's valence edge was 0.68 eV off (root mean square), where 0.5 was allowed and predicting no change gives 0.70. A change of insulator was 0.69 eV off for electrons, against 0.64, and 0.87 for holes, against 0.92. Without silica, both were about twice as far off as predicting no change. Against internal photoemission, the conduction edges of insulators other than silica lay 0.5 eV too low on silicon, on average, and 0.5 eV too high on germanium. Barriers for holes were 0.7 eV too high on average, and Al₂O₃'s and HfO₂'s on silicon 0.9 to 2.3 eV too high. Nine of the alloy channels weren't compared, SiGe among them. The channel's gap, which the barrier for electrons subtracts, is unchecked, as are the density, the permittivity and the bonds.", "properties": {}}, "caveats": ["By our own rule, a cell is partly crystallised if its cations' strongest Bragg peak is over half a perfect crystal's. Glassy ones have 0.15 to 0.4 of it, and some lie between.", "The hybrid's gaps of these glasses can miss those of real films by about 2 eV either way. Silica's is 9.9 eV against a measured 8.9 (Afanas'ev and Stesmans, 2000)."], "quench_ps": 14.1, "partly_crystallised": false, "density_g_cm3": 3.075, "optical_permittivity_zz": 2.572, "gap_ev": {"r2scan": 3.386, "hse06": 4.418, "dielectric_dependent_pbe0": 6.455, "dielectric_dependent_pbe0_with_vibrations": 6.121}, "cations": {"B": {"anions_around": 3.0, "median_bond_angstrom": 1.381}, "Ga": {"anions_around": 4.148, "median_bond_angstrom": 1.869}}, "largest_force_left_ev_angstrom": 0.038, "structure_from_learned_potential": {"lattice_angstrom": [[12.28, 0.0, 0.0], [0.0, 12.28, 0.0], [0.0, 0.0, 12.28]], "sites_fractional": [["O", 0.0819, 0.9966, 0.4928], ["O", 0.5604, 0.0092, 0.7342], ["O", 0.9817, 0.7453, 0.4297], ["B", 0.1659, 0.2639, 0.3647], ["B", 0.9405, 0.2232, 0.6692], ["Ga", 0.5805, 0.3379, 0.1432], ["O", 0.2909, 0.8858, 0.8746], ["O", 0.5377, 0.7136, 0.4453], ["B", 0.416, 0.0208, 0.4471], ["O", 0.5256, 0.9885, 0.1673], ["B", 0.3193, 0.223, 0.8217], ["O", 0.3291, 0.4755, 0.9137], ["O", 0.9334, 0.6625, 0.8197], ["B", 0.3392, 0.5772, 0.9738], ["Ga", 0.0395, 0.6377, 0.5165], ["O", 0.6981, 0.3405, 0.2369], ["Ga", 0.342, 0.4443, 0.7604], ["Ga", 0.474, 0.7056, 0.1228], ["O", 0.0588, 0.8048, 0.6554], ["B", 0.8137, 0.4054, 0.9906], ["B", 0.8308, 0.3843, 0.6297], ["B", 0.0072, 0.861, 0.7392], ["O", 0.7946, 0.1162, 0.2804], ["Ga", 0.5035, 0.9079, 0.0301], ["O", 0.7049, 0.6714, 0.8549], ["O", 0.8283, 0.3771, 0.5198], ["B", 0.837, 0.5833, 0.6341], ["O", 0.5494, 0.8635, 0.319], ["O", 0.1871, 0.4262, 0.0847], ["O", 0.9145, 0.1601, 0.4476], ["O", 0.2403, 0.0717, 0.2446], ["O", 0.9214, 0.5616, 0.564], ["O", 0.3853, 0.82, 0.0717], ["O", 0.1381, 0.8669, 0.0426], ["O", 0.9441, 0.2246, 0.0709], ["Ga", 0.0132, 0.889, 0.4175], ["O", 0.3706, 0.3003, 0.7651], ["Ga", 0.9209, 0.6783, 0.3054], ["Ga", 0.7142, 0.7392, 0.99], ["Ga", 0.5992, 0.9667, 0.5724], ["O", 0.8942, 0.8786, 0.7186], ["O", 0.5651, 0.4955, 0.7545], ["B", 0.1197, 0.4598, 0.3654], ["Ga", 0.8792, 0.4751, 0.4216], ["N", 0.9897, 0.7161, 0.1812], ["O", 0.3521, 0.1963, 0.1486], ["O", 0.1453, 0.0712, 0.936], ["N", 0.7429, 0.0052, 0.5492], ["O", 0.4784, 0.6896, 0.2674], ["B", 0.5603, 0.7272, 0.5544], ["O", 0.7963, 0.4855, 0.6839], ["Ga", 0.1393, 0.5439, 0.0038], ["O", 0.8959, 0.0181, 0.9213], ["N", 0.0615, 0.5158, 0.8686], ["B", 0.2745, 0.1699, 0.2191], ["Ga", 0.3114, 0.3497, 0.0099], ["O", 0.1606, 0.1733, 0.4255], ["O", 0.0994, 0.3505, 0.3865], ["Ga", 0.4689, 0.1196, 0.105], ["O", 0.5859, 0.8225, 0.6017], ["O", 0.8215, 0.6849, 0.0761], ["B", 0.9289, 0.6787, 0.0869], ["O", 0.8896, 0.3453, 0.9334], ["O", 0.3324, 0.1132, 0.7848], ["B", 0.5096, 0.5604, 0.681], ["O", 0.1176, 0.8948, 0.3067], ["O", 0.7381, 0.0003, 0.8099], ["O", 0.3259, 0.9129, 0.6865], ["Ga", 0.2783, 0.417, 0.2116], ["B", 0.9867, 0.6043, 0.8903], ["O", 0.1601, 0.6561, 0.5937], ["O", 0.1899, 0.4405, 0.7217], ["B", 0.9641, 0.2725, 0.9695], ["Ga", 0.8215, 0.0112, 0.6756], ["O", 0.8788, 0.3749, 0.2885], ["O", 0.237, 0.2703, 0.2765], ["O", 0.0373, 0.5283, 0.4015], ["Ga", 0.1968, 0.0159, 0.3741], ["Ga", 0.0455, 0.1406, 0.5239], ["O", 0.4649, 0.0352, 0.3424], ["B", 0.7932, 0.3817, 0.2041], ["B", 0.6211, 0.9824, 0.8221], ["B", 0.5118, 0.9595, 0.2771], ["N", 0.261, 0.2339, 0.9257], ["O", 0.313, 0.9826, 0.4534], ["O", 0.412, 0.0318, 0.9965], ["O", 0.2096, 0.4962, 0.3148], ["Ga", 0.412, 0.0324, 0.6777], ["O", 0.0079, 0.1598, 0.236], ["O", 0.9267, 0.1127, 0.682], ["O", 0.9948, 0.624, 0.0063], ["B", 0.1527, 0.741, 0.6644], ["Ga", 0.0349, 0.9642, 0.9596], ["O", 0.5746, 0.2126, 0.0728], ["B", 0.1465, 0.191, 0.9637], ["Ga", 0.8934, 0.231, 0.3184], ["O", 0.9732, 0.9583, 0.1154], ["N", 0.2455, 0.6456, 0.9739], ["O", 0.7372, 0.4589, 0.9354], ["Ga", 0.2909, 0.0373, 0.913], ["O", 0.5948, 0.7813, 0.065], ["Ga", 0.9067, 0.0315, 0.2209], ["O", 0.8617, 0.3004, 0.6948], ["O", 0.8247, 0.4151, 0.1036], ["N", 0.4077, 0.3983, 0.1289], ["O", 0.8916, 0.9432, 0.3464], ["O", 0.5621, 0.6342, 0.6177], ["O", 0.0364, 0.2515, 0.6208], ["O", 0.583, 0.4803, 0.103], ["O", 0.0572, 0.8868, 0.831], ["B", 0.4754, 0.4919, 0.0889], ["B", 0.5214, 0.7556, 0.3445], ["B", 0.2817, 0.8539, 0.7646], ["O", 0.0564, 0.2493, 0.9141], ["Ga", 0.6937, 0.5253, 0.8135], ["N", 0.4757, 0.0484, 0.5421], ["O", 0.5942, 0.9388, 0.9167], ["O", 0.3995, 0.5454, 0.6752], ["O", 0.2285, 0.7579, 0.7429], ["O", 0.7944, 0.6804, 0.6508], ["N", 0.4323, 0.5875, 0.0395], ["O", 0.8015, 0.8451, 0.9119], ["O", 0.8202, 0.5859, 0.3463], ["B", 0.8153, 0.9549, 0.8897], ["B", 0.0335, 0.1936, 0.1291], ["O", 0.1341, 0.1945, 0.0862], ["Ga", 0.8166, 0.7506, 0.7807], ["B", 0.1216, 0.4766, 0.7879], ["Ga", 0.067, 0.848, 0.1726], ["Ga", 0.2581, 0.7924, 0.9936], ["Ga", 0.807, 0.0495, 0.4249]]}, "structure_after_r2scan": {"lattice_angstrom": [[12.348, 0.061, 0.032], [0.061, 12.417, -0.161], [0.032, -0.161, 11.945]], "sites_fractional": [["O", 0.0589, 0.0172, 0.4957], ["O", 0.5588, 0.9982, 0.7377], ["O", 0.9789, 0.7565, 0.4345], ["B", 0.1555, 0.2827, 0.3688], ["B", 0.9051, 0.237, 0.6661], ["Ga", 0.6122, 0.3117, 0.1383], ["O", 0.3014, 0.8816, 0.8817], ["O", 0.5506, 0.6901, 0.4504], ["B", 0.3964, 0.01, 0.4543], ["O", 0.537, 0.9726, 0.1847], ["B", 0.3201, 0.2104, 0.8253], ["O", 0.3288, 0.4725, 0.9026], ["O", 0.9383, 0.6691, 0.8046], ["B", 0.3512, 0.568, 0.973], ["Ga", 0.0346, 0.6509, 0.522], ["O", 0.7502, 0.3146, 0.2014], ["Ga", 0.3467, 0.4264, 0.7493], ["Ga", 0.4905, 0.6889, 0.1161], ["O", 0.0664, 0.8075, 0.6517], ["B", 0.8302, 0.4286, 0.9837], ["B", 0.8088, 0.3965, 0.6193], ["B", 0.0093, 0.8639, 0.7366], ["O", 0.7744, 0.1005, 0.2679], ["Ga", 0.5073, 0.9023, 0.0408], ["O", 0.7119, 0.6751, 0.8502], ["O", 0.8145, 0.3917, 0.5068], ["B", 0.8336, 0.5919, 0.6266], ["O", 0.5611, 0.8471, 0.336], ["O", 0.1723, 0.4302, 0.0768], ["O", 0.8834, 0.1698, 0.4368], ["O", 0.2336, 0.0886, 0.2491], ["O", 0.9239, 0.5634, 0.5647], ["O", 0.3994, 0.8057, 0.0773], ["O", 0.1539, 0.8695, 0.0484], ["O", 0.9394, 0.247, 0.0602], ["Ga", 0.007, 0.8988, 0.4215], ["O", 0.3712, 0.2838, 0.7642], ["Ga", 0.929, 0.6806, 0.3043], ["Ga", 0.7262, 0.7419, 0.9897], ["Ga", 0.5968, 0.9489, 0.5691], ["O", 0.8991, 0.8851, 0.7114], ["O", 0.5619, 0.4882, 0.7657], ["B", 0.1214, 0.48, 0.363], ["Ga", 0.8855, 0.4829, 0.4151], ["N", 0.0023, 0.7194, 0.1802], ["O", 0.3951, 0.1927, 0.2323], ["O", 0.1438, 0.0682, 0.9314], ["N", 0.7364, 0.9957, 0.5443], ["O", 0.4967, 0.6767, 0.265], ["B", 0.5676, 0.7125, 0.5623], ["O", 0.7841, 0.4999, 0.6757], ["Ga", 0.1444, 0.5514, 0.9955], ["O", 0.8947, 0.0214, 0.924], ["N", 0.0748, 0.5306, 0.8497], ["B", 0.2901, 0.1787, 0.2526], ["Ga", 0.2942, 0.3554, 0.9979], ["O", 0.1322, 0.1914, 0.4213], ["O", 0.1021, 0.3759, 0.396], ["Ga", 0.4712, 0.1065, 0.1383], ["O", 0.5884, 0.8096, 0.6084], ["O", 0.8347, 0.6918, 0.0746], ["B", 0.9421, 0.6867, 0.0821], ["O", 0.9064, 0.3711, 0.921], ["O", 0.3385, 0.1002, 0.7963], ["B", 0.5118, 0.5453, 0.6822], ["O", 0.1175, 0.906, 0.3143], ["O", 0.7357, 0.9992, 0.8125], ["O", 0.3267, 0.9021, 0.6858], ["Ga", 0.27, 0.4203, 0.207], ["B", 0.9978, 0.6156, 0.8744], ["O", 0.1564, 0.6485, 0.6015], ["O", 0.1971, 0.4273, 0.7085], ["B", 0.9703, 0.2889, 0.958], ["Ga", 0.815, 0.013, 0.6727], ["O", 0.8999, 0.3809, 0.2841], ["O", 0.2348, 0.2825, 0.285], ["O", 0.0372, 0.5503, 0.3923], ["Ga", 0.1819, 0.0351, 0.3795], ["Ga", 0.0149, 0.1605, 0.5155], ["O", 0.4276, 0.9859, 0.3434], ["B", 0.8317, 0.3905, 0.1897], ["B", 0.6198, 0.9816, 0.8288], ["B", 0.5082, 0.9322, 0.2891], ["N", 0.2576, 0.2272, 0.9283], ["O", 0.2895, 0.0236, 0.4779], ["O", 0.4015, 0.0254, 0.0284], ["O", 0.2093, 0.5122, 0.3078], ["Ga", 0.4119, 0.0206, 0.6816], ["O", 0.9802, 0.1603, 0.2235], ["O", 0.8994, 0.1287, 0.6843], ["O", 0.0067, 0.6373, 0.9937], ["B", 0.1555, 0.7379, 0.6693], ["Ga", 0.035, 0.9663, 0.9619], ["O", 0.5816, 0.1847, 0.0861], ["B", 0.142, 0.1878, 0.9602], ["Ga", 0.8557, 0.2318, 0.2995], ["O", 0.9766, 0.9505, 0.1118], ["N", 0.2618, 0.6409, 0.9847], ["O", 0.742, 0.4701, 0.9375], ["Ga", 0.2911, 0.0314, 0.9286], ["O", 0.6035, 0.7755, 0.0635], ["Ga", 0.898, 0.0267, 0.2122], ["O", 0.8212, 0.3107, 0.6867], ["O", 0.8504, 0.4479, 0.099], ["N", 0.3884, 0.3876, 0.1176], ["O", 0.8886, 0.9443, 0.3408], ["O", 0.5665, 0.6257, 0.6329], ["O", 0.9985, 0.2701, 0.6166], ["O", 0.5755, 0.4486, 0.1307], ["O", 0.0556, 0.8825, 0.8347], ["B", 0.4713, 0.4673, 0.0943], ["B", 0.536, 0.7376, 0.35], ["B", 0.2859, 0.8486, 0.7696], ["O", 0.0581, 0.2492, 0.903], ["Ga", 0.6917, 0.5315, 0.8126], ["N", 0.4726, 0.0268, 0.5404], ["O", 0.5949, 0.9495, 0.9305], ["O", 0.4077, 0.5182, 0.657], ["O", 0.2297, 0.7544, 0.7508], ["O", 0.7958, 0.6914, 0.6373], ["N", 0.4495, 0.5659, 0.0355], ["O", 0.8048, 0.8488, 0.9099], ["O", 0.8249, 0.592, 0.3399], ["B", 0.8154, 0.9584, 0.8913], ["B", 0.0193, 0.1997, 0.1216], ["O", 0.1215, 0.1924, 0.0836], ["Ga", 0.8198, 0.7566, 0.7734], ["B", 0.1306, 0.479, 0.7692], ["Ga", 0.0766, 0.8503, 0.1759], ["Ga", 0.2698, 0.7875, 0.0017], ["Ga", 0.7939, 0.0457, 0.4169]]}, "run_times": ["r²SCAN and HSE06 on the channel's crystal in our DFT code (8 atoms): 85 s on 16 vCPUs (Intel Xeon).", "melt, quench and vibrations of the glass with PET-MAD, 6 runs (131 atoms): 3,171 to 3,318 s each on 4 vCPUs (AMD EPYC).", "r²SCAN relaxation of the glass in our DFT code, 6 runs (131 atoms): 313 to 1,326 s each on 16 vCPUs (Intel Xeon).", "levels of the glass in our DFT code, once with HSE06 and twice with dielectric-dependent PBE0, 6 runs (131 atoms): 345 to 1,066 s each on 16 vCPUs (AMD EPYC, Intel Xeon).", "melt and quench of the insulator on the channel with PET-MAD, 10 runs (265 atoms): 756 to 1,950 s each on 16 vCPUs (AMD EPYC, Intel Xeon).", "r²SCAN relaxation of the stack in our DFT code, 10 runs (265 atoms): 202 to 1,606 s each on 16 vCPUs (AMD EPYC, Intel Xeon)."]}